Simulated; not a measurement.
{"formula": "NaAg2Cl5", "space_group": "Cmcm", "property": "magnetic ground state among collinear orders", "method": {"name": "r²SCAN+rVV10", "program": "dft", "known_error": "On insulators without a U in our tests, it told rightly whether a magnet has a net moment or is an antiferromagnet in 124 of 135, missed measured ordered moments by 0.4 μB on average, and gave an order to 9 of 22 that really have none. Its competing phases and elements may have used any of our builds. Put on one zero, their energies agreed within 0.13 meV per atom in nine of ten, but about one magnetic run in fifty ended in another state."}, "notes": ["The moments are spins alone, and a site's is that within a sphere whose radius is about 0.4 of its atom's shortest bond.", "A label such as Cl3 counts that element's sites, in the structure's order."], "caution": "Some of these results are doubtful; see the notes after them.", "values": {"magnetic_order": "antiferromagnetic", "kind_of_order_is_decided_in_this_method": true, "net_moment_μB_per_formula_unit": 0.0, "site_moments_μB": {"Ag": [0.24, -0.24], "Cl3": [0.08, -0.08]}, "list_of_orders": [{"order": "the ground state's order (spins opposed in all of the Ag–Ag pairs at 3.74 Å, all at 3.90 Å, all at 4.68 Å and none at 5.87 Å)", "energy_meV_per_magnetic_atom": -9.8}, {"order": "spins opposed in all of the Ag–Ag pairs at 3.74 Å, none at 3.90 Å, all at 4.68 Å and none at 5.87 Å", "energy_meV_per_magnetic_atom": -9.4}, {"order": "spins opposed in all of the Ag–Ag pairs at 3.74 Å, half at 3.90 Å, all at 4.68 Å and all at 5.87 Å", "energy_meV_per_magnetic_atom": -9.2}, {"order": "spins opposed in none of the Ag–Ag pairs at 3.74 Å, half at 3.90 Å, all at 4.68 Å and all at 5.87 Å", "energy_meV_per_magnetic_atom": -3.4}, {"order": "no moments", "energy_meV_per_magnetic_atom": 0}]}, "structure": {"cell": {"a": 5.865, "b": 11.344, "c": 12.084}, "sites": [["Na", "4c", 0, 0.2615, 0.25], ["Ag", "8f", 0, 0.1533, 0.5563], ["Cl", "4c", 0, 0.769, 0.25], ["Cl", "8f", 0, 0.0521, 0.1245], ["Cl", "8f", 0, 0.343, 0.0375]], "relaxed_in": "r²SCAN+rVV10", "starting_structure": "a calculated one from the Alexandria database"}, "ground_state": {"method": "r²SCAN+rVV10", "program": "dft", "energy_above_hull_meV_per_atom": 52}, "notes_on_the_results": {"notes": ["By their coarse meshes of k-points, the list's energies can be several meV off.", "Spins are opposed in all of the Ag–Ag pairs at 3.74 Å and in all at 3.91 Å. The spins form alternating (001) layers, 1.4 to 4.7 Å apart. The pairs that Cl bridges at over 140° are Ag–Cl–Ag at 5.86 Å (171°), all parallel.", "This is the lowest state found from 13 collinear starts. The list's distances and energies, per Ag, are from rougher runs with fewer k-points, on the structure relaxed from parallel spins. With the two compared states relaxed and with the full k-points, this state lies 11.6 meV per Ag below the state without moments. The list leaves out further states, from −2.7 up.", "In r²SCAN+rVV10, a gap as narrow as this crystal's is often half the real one, or less."]}}